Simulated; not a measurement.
{"formula": "Zr2Ru3Sb2", "space_group": "R3m", "property": "surface energy and band edges", "of": {"face": "(0 0 0 1)", "terminations": ["Sb, with Ru at 1.05 Å beneath it as cut", "Zr, with Ru at 1.06 Å and Sb at 1.80 Å beneath it as cut"]}, "method": {"name": "r²SCAN on a slab", "program": "dft"}, "notes": ["The cut breaks 17.1 Zr–Sb (3.10 Å), 5.7 Ru–Sb (2.74 Å) and 5.7 Zr–Ru (2.73 Å) bonds per nm², for the two new faces together.", "The slab's two sides differ, so its energy and stress are their means, and any pair of numbers is in the order of the terminations.", "The slab is bare and stoichiometric. A learned potential (PET-OMat) chose its cut.", "The values leave out spin–orbit coupling."], "caution": "Some of these results are doubtful; see the notes after them.", "values": {"mean_surface_energy_J_per_m2": null, "ionisation_energy_eV": null, "electron_affinity_eV": null}, "structure": {"cell": {"a": 4.504, "c": 21.958}, "sites": [["Zr", "3a", 0, 0, 0], ["Zr", "3a", 0, 0, 0.4922], ["Ru", "3a", 0, 0, 0.1245], ["Ru", "3a", 0, 0, 0.6185], ["Ru", "3a", 0, 0, 0.8729], ["Sb", "3a", 0, 0, 0.2511], ["Sb", "3a", 0, 0, 0.7433]], "relaxed_in": "r²SCAN", "starting_structure": "a calculated one from the Open Quantum Materials Database", "slab": {"atoms": 21, "thickness_A": 22.0, "surface_cell": {"a": 4.5, "b": 4.5, "gamma": 120.0}}}, "ground_state": {"method": "r²SCAN", "program": "dft", "energy_above_hull_meV_per_atom": 0, "magnetic_order": "none"}, "notes_on_the_results": {"notes": ["As cut, the slab has an electric field inside, from a polar cut or from charge that passes between its sides, and it wasn't relaxed. Another termination of this face needn't have one. Such a field tilts a slab's levels, and makes its energy depend on its thickness. So its figures are unreliable, and none is given as a value.", "The remaining notes are on the crystal's structure and ground state.", "Without spin–orbit coupling, a narrow gap in r²SCAN of a compound of Sb, Te, Hg or Tl can be too wide as well as too narrow."], "on_the_method": {"known_error": "None applies, since it gives no value."}}, "run_times": {"this_property": ["The learned potential PET-OMat, first guess at the structure, which DFT may not use (7 atoms): 8 s on 4 vCPUs (AMD EPYC).", "The learned potential PET-OMat, screening and relaxations of candidate slabs, 4 runs (at most 128 atoms): from 47 s (1 face) to 2.2 min (14 faces) on 16 vCPUs, summing to 4.8 min.", "r²SCAN single point, 13 runs: from 16 s (7 atoms, 245 k-points) to 3.2 min (7 atoms, 1,428 k-points) on 4 vCPUs, summing to 15 min.", "r²SCAN single point, 31 runs: from 14 s (28 atoms, 10 k-points, cell with vacuum) to 6.1 min (84 atoms, 42 k-points, cell with vacuum) on 16 vCPUs (AMD EPYC), summing to 63 min.", "r²SCAN relaxation in a fixed cell, 18 runs (cell with vacuum): from 27 s (28 atoms, 15 k-points, 6 steps) to 5.2 min (84 atoms, 20 k-points, 5 steps) on 16 vCPUs (AMD EPYC), summing to 33 min.", "HSE06 single point with band energies (7 atoms, 108 k-points, bands at 4 k-points): 34 s on 16 vCPUs (AMD EPYC).", "r²SCAN single point with band energies, 2 runs (7 atoms, bands at 1 k-point): 6 s (108 k-points) and 8 s (196 k-points) on 4 vCPUs.", "HSE06 single point, 6 runs (cell with vacuum): from 2.0 min (28 atoms, 10 k-points) to 8.1 min (56 atoms, 9 k-points) on 16 vCPUs (AMD EPYC), summing to 24 min.", "Together these used 34 vCPU-hours.", "These runs were for 7 cuts of its faces together."]}}